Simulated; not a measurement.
{"formula": "Cu2HgSiSe4", "space_group": "Pmn2_1", "property": "point defect", "of": {"defect": "F on Se's site", "site": ["Se", "4b", 0.2268, 0.1574, 0.3642]}, "method": {"name": "r²SCAN supercell at one k-point, searched from several starting structures in PBEsol, corrected for its size, and set against HSE06's band edges", "program": "VASP 6.6.1, with our DFT code for the band edges and the permittivity, and pydefect 0.10.1 for the correction", "known_error": "Twenty donors' levels were 0.15 eV from measured ones on average, but the seven deeper than 0.1 eV were 0.4 off and the worst 1.4; formation energies were 0.5 eV off for Schottky and Frenkel pairs, nearly all in halides, and a like calculation of neutral oxygen vacancies was 0.8 eV off."}, "notes": ["Charges from +1 to −1 were calculated, in a supercell of 48 atoms whose images lie 9.5 Å apart. There, at one mean-value k-point, away from Γ, VASP relaxed twelve defect structures with PBEsol, and then, with r²SCAN, the best at each charge that the defect held. A relaxation stops, often at its first step in the second functional, once it is predicted to gain under 4 meV more in the first or 8 meV in the second, and that gain is counted. One that runs out of steps may have up to 50 meV left. The size correction (after Kumagai and Oba) uses a static permittivity of 11.8 to 17.4 by axis, from our DFT code's perturbation theory with r²SCAN. That functional gives this crystal a direct gap of only 0.30 eV, so the permittivity is a rough one, from a coarse k-mesh that avoids the points of high symmetry. Of three sites it is on the one that is lowest at a charge of +1, by 0.24 and 0.26 eV in PBEsol. Its other charges were started only there, and on another site its levels may differ.", "F₂ is taken as no richer than at 1000 K and 1 bar, and all else is at 0 K.", "A DX centre isn't ruled out, since the search has missed that deep state of charge −1 in other such donors. Only the nearest neighbours are listed, so longer bonds may be left out.", "The remaining notes are on the crystal's structure and ground state.", "The ground state's two gaps alone don't show whether spin–orbit coupling has inverted the bands.", "r²SCAN puts Cu's and Ag's filled d levels too high, so such a compound's gap is typically 0.6 to 1.1 eV too narrow, and can close."], "values": {"host_band_gap_eV": 1.05, "stable_charges": [1, 0], "transition_levels": [{"charges": "+1/0", "above_valence_band_eV": 1.04, "below_conduction_band_eV": 0.01, "kind": "shallow donor"}], "formation_energy_with_fermi_level_at_valence_band_top_eV": {"+1": 0.56, "0": 1.6, "-1": 2.76}, "formation_energy_with_fermi_level_in_mid_gap_eV": 1.08, "growth_for_these_energies": {"favours_the_defect": "most", "chemical_potentials_from_elements_at_0_K_eV": {"F": -4.07, "Se": -0.52}, "in_equilibrium_with": ["elemental Hg", "solid Cu₃SiSe₄ from OQMD", "solid SiF₄ from the Materials Project"]}}, "structure": {"cell": {"a": 8.035, "b": 6.81, "c": 6.589}, "sites": [["Cu", "4b", 0.2517, 0.1738, 0], ["Hg", "2a", 0, 0.6493, 0.002], ["Si", "2a", 0, 0.3214, 0.4939], ["Se", "2a", 0, 0.2886, 0.8426], ["Se", "2a", 0, 0.6492, 0.4066], ["Se", "4b", 0.2268, 0.1574, 0.3642]], "relaxed_in": "r²SCAN", "starting_structure": "a calculated one from the Materials Project"}, "ground_state": {"method": "r²SCAN", "program": "our DFT code", "energy_above_hull_meV_per_atom": 0, "magnetic_order": "none"}, "notes_on_the_results": {"notes": ["Aligned by the mean electrostatic potential, HSE06's valence-band top lies 0.58 eV below r²SCAN's, and its conduction-band bottom 0.15 eV above r²SCAN's, whose gap is 0.31 eV with the supercell's settings. These values leave out spin–orbit coupling, which narrows the ground state's gap by 0.02 eV. Unless it is said below, a deep level stays put while those edges move, so its depth changes by that edge's shift.", "The level (+1/0) is shallow: no deeper state of its electron was found by a search that began in PBEsol, and a hydrogen-like model with a calculated band mass of 0.11 free-electron masses binds it by under 0.01 eV. No negative state was found to be stable in the gap (though the crossing (+1/−1) lies only 0.06 eV inside the conduction band).", "At a charge of +1, it has 1 Si at 1.61 Å, where Se had 1 Si at 2.30 Å, 2 Cu at 2.42 Å and 1 Hg at 2.72 Å, and lies 0.8 Å off the site, and 2 Cu atoms have moved 0.6 to 0.7 Å away from the defect's site.", "At a charge of −1 it or the atoms near it can rearrange, but the best such structure that was found misses being stable by 0.12 eV where it comes nearest: it has 1 Si at 1.67 Å, where Se had 1 Si at 2.30 Å, 2 Cu at 2.42 Å and 1 Hg at 2.72 Å, and lies 1.3 Å off the site, and one Hg atom has moved 1.3 Å off its site."]}, "run_times": {"this_property": ["Our DFT code, HSE06 single point with band energies (16 atoms, 54 k-points, bands at 1 k-point): 3.5 min on 16 vCPUs (AMD EPYC).", "Our DFT code, r²SCAN single point with band energies (16 atoms, 54 k-points, bands at 4 k-points): 27 s on 4 vCPUs (AMD EPYC).", "Our DFT code, r²SCAN DFPT permittivity and Born charges with their ground state (16 atoms, 36 k-points): 6.0 min on 16 vCPUs (AMD EPYC).", "Our DFT code, r²SCAN DFPT Γ-point phonons with their ground state (16 atoms, 36 k-points): 62 min on 16 vCPUs (AMD EPYC).", "pydefect, finite-size charge corrections, 14 runs: 2 to 3 s each on 4 vCPUs, summing to 32 s.", "Its runs, timed or not, include those on the perfect crystal, and any on an element, but not those behind its hull of competing phases."]}}